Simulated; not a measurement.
{"material": "amorphous Ge₃₅Sb₇Se₅₈", "family": "selector and phase-change alloys", "design": {"base": "Se", "second": "Ge", "second_percent": 35, "third": "Sb", "third_percent": 7, "fourth": null, "fourth_percent": 0}, "nominal_atomic_percent": {"Ge": 35.0, "Sb": 7.0, "Se": 58.0}, "method": "One cell of this glass, which learned potentials quenched from the melt and DFT then relaxed. One cell's values scatter about the glass's. The melts were cooled under a load, which was chosen to bring six trial glasses near their measured densities. So fast a quench leaves more disorder than a real glass has, and the composition may really crystallise or unmix. VASP then calculated the cells in r²SCAN+rVV10 at one k-point, without spin. A cell counts as relaxed if no force is over 0.15 eV/Å. A learned potential proposes how the ions follow a strain or a field, and directions in which it slides are pinned. That can leave one cell's modulus a fifth too high. The moduli are Voigt's averages, an upper bound. Neighbours are counted within 0.4 Å of the sum of their covalent radii but not across four-membered rings, and their means are over the atoms. The mean bond length averages each kind of bond's median. The formation energy is from the elements' crystals and molecules, whose runs had their own cutoff and k-meshes, with no correction. The electrons' responses are plain r²SCAN's. The spectrum is of independent electrons on a finer mesh, with the empty bands raised by HSE06's shift. Tauc's line is fitted where α is 100,000 to 400,000 per cm. The index is at 1550 nm, from that spectrum alone. The index leaves out the defects' absorption, below the Tauc gap or under 0.25 eV in r²SCAN. A nearly gapless cell's index can be a fifth from the others'.", "check_against_measurements": {"summary": "Against measurements on chalcogenide films and glasses, this method's mean error, and its root-mean-square error in a change, were: density 3% low and 4% (32 cases, and 1 with no value); Young's modulus 14% low and 20% (32 cases); index 7% high and 11% (18 cases); dielectric constant κ 4% high and 24% (8 cases, and 2 with no value); Tauc gap 22% low and 29% (27 cases). Over amorphous materials of all sorts, they were 1% high and 2% for 50 bond lengths, and 1% high and 13% for 53 coordination numbers. Between like materials the Tauc gap did no better than predicting no change. There were too few cases to judge dielectric constant κ. No formation energy or thermal conductivity was compared.", "properties": {"density": {"bar": "met", "least_change_taken_as_resolved": "10%"}, "Young's modulus": {"bar": "missed, with an error in a change of 20%, against a bar of 13% and 44% for predicting no change", "least_change_taken_as_resolved": "22%"}, "refractive index": {"bar": "missed, with an error in a change of 11%, against a bar of 3.5% and 22% for predicting no change", "least_change_taken_as_resolved": "13%"}, "mean bond length": {"bar": "missed, with an error in a change of 2.7% among films, against a bar of 2% and 22% for predicting no change", "least_change_taken_as_resolved": "4%"}, "mean coordination number": {"bar": "missed, with an error in a change of 13% (15% among films), against a bar of 10% and 69% for predicting no change", "least_change_taken_as_resolved": "17%"}}, "failed": {"Tauc gap, between like materials": "an error in a change of 29%, against a bar of 9% and 24% for predicting no change"}}, "atoms_in_the_cell": {"Ge": 35, "Sb": 8, "Se": 58}, "density_g_per_cm3": 4.687, "youngs_modulus_gpa": 21.626, "mean_coordination": 2.792, "mean_bond_length_angstrom": 2.469, "formation_energy_ev_per_atom": -0.164, "static_dielectric_constant": 15.084, "refractive_index": 3.056, "tauc_gap_ev": 1.2, "bulk_modulus_gpa": 17.251, "shear_modulus_gpa": 8.375, "electronic_dielectric_constant": 8.919, "hse06_gap_between_levels_at_gamma_ev": 0.863, "failures": [], "structure_from_the_learned_potential": {"cubic_cell_side_angstrom": 14.1, "positions_angstrom": {"Ge": [[7.842, 3.353, 4.617], [1.951, 10.279, 10.903], [10.144, 2.351, 9.913], [0.468, 11.222, 13.135], [4.114, 0.387, 7.863], [13.616, 3.49, 14.085], [11.559, 10.909, 4.668], [6.537, 6.192, 10.477], [9.946, 1.336, 12.235], [8.244, 9.78, 6.225], [13.294, 4.949, 7.527], [8.828, 9.326, 9.243], [13.61, 12.508, 7.268], [12.289, 13.834, 8.92], [7.62, 4.092, 7.759], [4.341, 12.433, 13.789], [4.693, 7.525, 1.972], [12.264, 9.426, 1.232], [7.249, 13.515, 3.452], [0.728, 12.848, 5.001], [6.023, 11.774, 10.169], [11.11, 4.368, 8.73], [10.748, 0.498, 4.407], [1.013, 7.263, 8.501], [3.188, 12.106, 7.927], [4.289, 11.888, 4.081], [8.833, 1.595, 1.58], [13.76, 6.229, 2.419], [2.081, 3.013, 1.958], [7.475, 13.049, 13.754], [11.903, 6.125, 13.28], [13.28, 0.121, 11.829], [1.992, 8.842, 1.205], [3.357, 0.988, 4.372], [14.016, 2.245, 4.875]], "Sb": [[5.667, 1.079, 11.164], [3.926, 5.383, 8.09], [5.539, 4.959, 1.588], [8.76, 8.551, 12.678], [3.209, 4.185, 12.336], [6.618, 9.214, 2.881], [8.369, 6.957, 3.351], [9.498, 5.794, 12.013]], "Se": [[10.221, 8.355, 1.034], [12.211, 11.286, 13.924], [9.096, 13.299, 1.462], [4.016, 6.451, 10.452], [10.69, 2.287, 2.838], [6.439, 5.492, 4.335], [9.754, 4.332, 6.757], [11.911, 1.097, 13.532], [12.976, 9.373, 3.546], [6.268, 2.72, 6.459], [2.454, 11.191, 5.76], [10.025, 0.468, 8.486], [5.716, 0.424, 0.091], [1.043, 13.592, 13.066], [6.451, 10.978, 13.685], [6.531, 6.237, 7.896], [4.118, 13.037, 11.3], [5.104, 13.931, 5.511], [1.092, 12.033, 9.146], [13.137, 7.3, 7.163], [11.979, 12.863, 3.368], [0.029, 4.547, 5.278], [9.271, 10.502, 4.214], [8.746, 13.389, 11.767], [13.355, 4.714, 12.007], [10.421, 9.626, 10.947], [5.64, 4.601, 13.005], [6.317, 13.978, 8.818], [2.915, 2.048, 0.025], [12.125, 12.421, 10.862], [1.465, 11.092, 1.288], [8.636, 2.744, 13.632], [1.526, 5.144, 1.116], [13.471, 1.577, 9.954], [2.951, 13.56, 2.687], [8.7, 0.006, 5.376], [4.47, 10.358, 8.823], [9.39, 8.01, 7.334], [7.874, 3.231, 9.962], [2.699, 7.994, 3.292], [3.828, 8.297, 13.925], [12.128, 1.484, 6.091], [3.509, 3.285, 3.867], [6.773, 1.906, 2.77], [0.544, 8.331, 10.552], [6.872, 8.704, 10.487], [3.6, 2.501, 10.346], [10.802, 6.439, 9.857], [13.922, 7.838, 0.301], [0.084, 1.783, 2.57], [8.326, 11.324, 8.031], [1.623, 0.964, 6.086], [6.039, 9.312, 5.467], [12.049, 10.699, 6.973], [7.905, 5.905, 1.022], [2.887, 7.584, 7.084], [11.885, 4.886, 1.294], [1.045, 4.898, 9.05]]}}, "structure_relaxed_by_dft": {"cubic_cell_side_angstrom": 14.208, "positions_angstrom": {"Ge": [[7.919, 3.574, 4.551], [1.926, 10.339, 11.066], [10.219, 2.393, 9.992], [0.474, 11.325, 13.2], [4.179, 0.409, 7.876], [13.633, 3.449, 14.119], [11.734, 10.991, 4.683], [6.464, 6.099, 10.56], [9.995, 1.401, 12.318], [8.343, 9.899, 6.24], [13.382, 5.003, 7.663], [8.834, 9.337, 9.31], [13.743, 12.645, 7.385], [12.347, 13.936, 9.006], [7.676, 4.087, 7.781], [4.516, 12.28, 13.936], [4.785, 7.719, 1.937], [12.406, 9.411, 1.228], [7.404, 13.589, 3.471], [0.694, 13.08, 5.117], [6.125, 11.846, 10.199], [11.162, 4.402, 8.807], [10.92, 0.491, 4.381], [0.959, 7.387, 8.654], [3.233, 12.243, 8.01], [4.172, 11.999, 4.115], [8.942, 1.607, 1.588], [13.902, 6.224, 2.357], [2.129, 3.096, 1.991], [7.606, 13.14, 13.878], [12.016, 6.31, 13.215], [13.33, 0.102, 11.938], [2.014, 9.007, 1.265], [3.366, 1.03, 4.465], [14.169, 2.306, 4.979]], "Sb": [[5.665, 1.03, 11.283], [3.817, 5.379, 8.146], [5.519, 5.085, 1.56], [8.761, 8.409, 12.745], [3.197, 4.092, 12.48], [6.737, 9.399, 2.829], [8.43, 7.069, 3.28], [9.566, 5.666, 12.141]], "Se": [[10.322, 8.408, 1.02], [12.312, 11.193, 13.915], [9.224, 13.403, 1.477], [3.91, 6.355, 10.53], [10.835, 2.303, 2.812], [6.428, 5.65, 4.257], [9.837, 4.317, 6.791], [11.941, 1.064, 13.643], [13.143, 9.442, 3.553], [6.429, 2.726, 6.355], [2.388, 11.363, 5.846], [10.117, 0.481, 8.554], [5.76, 0.255, 0.206], [0.991, 13.723, 13.191], [6.73, 10.999, 13.734], [6.477, 6.188, 7.95], [4.204, 13.024, 11.463], [5.125, 14.014, 5.541], [1.141, 12.174, 9.277], [13.19, 7.357, 7.306], [12.152, 12.931, 3.351], [0.041, 4.606, 5.439], [9.445, 10.556, 4.226], [8.811, 13.563, 11.856], [13.305, 4.561, 12.028], [10.387, 9.644, 11.066], [5.64, 4.599, 13.083], [6.349, 14.108, 8.909], [3.046, 2.023, 0.142], [12.19, 12.504, 10.944], [1.427, 11.267, 1.258], [8.647, 2.749, 13.746], [1.692, 5.235, 1.138], [13.479, 1.587, 10.066], [2.792, 13.73, 2.805], [8.898, 14.155, 5.377], [4.59, 10.497, 8.804], [9.413, 8.082, 7.362], [7.899, 3.203, 9.987], [2.859, 8.231, 3.338], [3.841, 8.526, 14.027], [12.26, 1.472, 6.126], [3.564, 3.321, 3.933], [6.901, 1.933, 2.814], [0.349, 8.547, 10.635], [6.905, 8.652, 10.587], [3.615, 2.422, 10.451], [10.795, 6.437, 9.952], [14.173, 7.904, 0.344], [0.086, 1.959, 2.634], [8.374, 11.379, 8.116], [1.665, 1.04, 6.249], [6.126, 9.525, 5.416], [12.204, 10.808, 7.005], [7.945, 5.913, 0.988], [2.853, 7.665, 7.239], [12.018, 4.965, 1.184], [0.994, 5.035, 9.262]]}}, "run_times": ["melt and quench on a learned NEP in LAMMPS, and an anneal on PET-MAD-S 1.6, 6 runs (96 to 101 atoms): 908 to 1,240 s each on 4 vCPUs (AMD EPYC).", "r²SCAN+rVV10 relaxation in VASP, 6 runs (96 to 101 atoms): 387 to 2,186 s each on 16 vCPUs (AMD EPYC, Intel Xeon).", "r²SCAN response to a field in VASP, 4 runs (96 to 101 atoms): 1,468 to 3,303 s each on 16 vCPUs (AMD EPYC, Intel Xeon).", "r²SCAN+rVV10 force constants in VASP, 4 runs (96 to 101 atoms): 445 to 732 s each on 16 vCPUs (AMD EPYC, Intel Xeon).", "r²SCAN+rVV10 elastic constants in VASP, 6 runs (96 to 101 atoms): 848 to 1,422 s each on 16 vCPUs (AMD EPYC).", "HSE06 levels in VASP, 4 runs (96 to 101 atoms): 165 to 218 s each on 16 vCPUs (AMD EPYC).", "r²SCAN optical spectrum in VASP, 4 runs (96 to 101 atoms): 406 to 507 s each on 16 vCPUs (AMD EPYC)."]}